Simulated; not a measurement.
{"formula": "Ag6MgF8", "space_group": "R-3", "property": "refractive index and optical absorption", "method": {"name": "r²SCAN by independent particles, moved to HSE06's gap, without excitons, local fields, phonons or spin–orbit coupling", "program": "dft", "known_error": "In our tests on 54 crystals with direct gaps over 1.2 eV, it missed the refractive index measured below the gap by 3% on average, while Abbe numbers were about a quarter too high, and absorption near the edge was often only half the measured."}, "notes": ["The onsets share the error of HSE06's gap. In our tests on 80 compounds of Cu or Ag, HSE06 missed the measured gap by 0.35 eV on average, and was usually too narrow.", "The remaining notes are on the crystal's structure and ground state.", "r²SCAN puts Cu's and Ag's filled d levels too high, so such a compound's gap is typically 1 to 2 eV too narrow, and can close."], "caution": "Some of these results are doubtful; see the notes after them.", "values": {"refractive_index_at_long_wavelengths": 1.82, "electronic_permittivity": 3.31, "refractive_index_at_589_nm": 1.87, "refractive_index_at_589_nm_by_polarisation": {"across c": 1.85, "along c": 1.91}, "birefringence_at_long_wavelengths": 0.05, "birefringence_at_589_nm": 0.059, "abbe_number": null, "onset_of_direct_absorption_at_1_per_μm_eV": 2.72, "onset_above_band_gap_eV": 0.37, "onset_of_direct_absorption_at_10_per_μm_eV": 4.27, "direct_absorption_at_589_nm_per_μm": 0, "efficiency_of_an_ideal_solar_cell_0.5_μm_thick_by_direct_absorption_percent": 7.5}, "structure": {"cell": {"a": 7.069, "c": 14.085}, "sites": [["Ag", "18f", 0.0004, 0.4228, 0.9063], ["Mg", "3a", 0, 0, 0], ["F", "6c", 0, 0, 0.3508], ["F", "18f", 0.0296, 0.7875, 0.9191]], "relaxed_in": "r²SCAN", "starting_structure": "a calculated one from the Alexandria database"}, "ground_state": {"method": "r²SCAN", "program": "dft", "energy_above_hull_meV_per_atom": 24, "magnetic_order": "none"}, "notes_on_the_results": {"notes": ["Every transition is moved up by 1.33 eV, which makes the least direct gap 2.49 eV, as in HSE06. The band gap in HSE06 is 2.35 eV, and without phonons nothing is absorbed between the two.", "The transition across r²SCAN's least direct gap, at Γ, is forbidden or nearly so: its Kane energy 2|p|²/m is under 0.01 eV. The first transition at that point whose mean Kane energy is 1 eV or more lies 2.88 eV higher.", "Some polarisation reaches 1 per μm at 2.66 eV, and at 2.79 eV all of them do, a spread of 0.12 eV. By axis, it is first reached at 2.66 eV across c and 2.79 eV along c.", "Up to 9 eV, the mean ε₂, smoothed, has peaks of 1.2 at 4.7 eV and 1.9 at 6.9 eV.", "The mean index rises by 0.0707 from 656 to 486 nm, for an Abbe number of 12.4, which doesn't count, since the crystal absorbs at or near those wavelengths.", "Sunlight (AM1.5G) offers 8.2 mA/cm² above the band gap of 2.35 eV, of which a film 500 nm thick on a mirror, with no reflection at its front, absorbs 4.0 by direct transitions. With only the radiative loss of a perfect absorber with that gap, a film's efficiency would be 7.5%. That is as uncertain as the absorption near the edge.", "The shift exceeds the gap that it corrects, so the strength of the absorption near the edge is uncertain.", "Spin–orbit coupling, which is left out, narrows the band gap by 0.07 eV, and may move the onsets by as much."]}, "run_times": {"this_property": ["HSE06 single point with band energies (15 atoms, 80 k-points, bands at 3 k-points): 46 s on 16 vCPUs (AMD EPYC).", "r²SCAN single point with independent-particle optics, 2 runs (15 atoms, 80 k-points): 13 s (1 k-point for the optics, 20 empty bands) and 6.2 min (45 empty bands) on 4 vCPUs (AMD EPYC).", "Together these used 38 vCPU-minutes."]}}